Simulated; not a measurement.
{"formula": "C11H11I2N5O4", "space_group": "C2/c", "property": "orbital make-up of the electronic states", "method": {"name": "r²SCAN+rVV10, with Löwdin's projections of the states", "program": "our DFT code", "known_error": "In our tests on 61 crystals, our DFT code and VASP agreed within 0.05 eV on a centre and 1 point on a share nine times in ten, but another choice of orbitals often changes a share by 10 to 60% of itself, and typically moves a centre by 0.1 eV, or by 0.3 for an early metal's d and 0.7 for a metal's p."}, "notes": ["Our DFT code projects the states on free atoms' orbitals, made orthogonal by Löwdin's method, and our own script averages over energy, so counts and shares are approximate.", "A shell's centre is the mean energy of the middle 80% of its filled states, over all its element's atoms, and its marks are the means around their 10% and 90% points. Its count includes its share of the bonds, so a formally empty shell has one too.", "What a shell has below the lowest energy that is counted, as in the 2s bands of N, O and F, is left out, so its count can be short.", "Energies are from the valence-band top, and states are counted down to −12 eV. A shell may have gaps between its marks, so its centre is a mean and needn't be a level. Weight in a distant band can pull a mark far out, and the centre too.", "The shares of the highest filled and the lowest empty state are means over any states that are degenerate with them. Those within 0.3 eV can differ, since a flatter band nearby can outweigh that state.", "The rest of the states lies in shells that aren't named, such as most elements' outer s, or in no orbital, as between the atoms.", "These states are calculated without spin–orbit coupling, which would split I 5p.", "The remaining notes are on the crystal's structure and ground state.", "In a crystal of molecules, the gap in r²SCAN+rVV10 was typically 35 to 45% narrower than by G₀W₀ in our tests."], "values": {"filled_shells": {"C 2p": {"electrons_per_atom": 2.3, "centre_eV": -5.61, "lower_mark_eV": -9.0, "upper_mark_eV": -2.7}, "H 1s": {"electrons_per_atom": 0.6, "centre_eV": -5.44, "lower_mark_eV": -8.9, "upper_mark_eV": -2.8}, "O 2p": {"electrons_per_atom": 4.6, "centre_eV": -3.4, "lower_mark_eV": -6.6, "upper_mark_eV": -0.6}, "N 2p": {"electrons_per_atom": 3.3, "centre_eV": -4.71, "lower_mark_eV": -9.6, "upper_mark_eV": -1.4}, "I 5p": {"electrons_per_atom": 4.7, "centre_eV": -1.49, "lower_mark_eV": -5.4, "upper_mark_eV": -0.3}}, "shares_within_0.3_eV_of_the_valence_band_top_percent": {"I 5p": 78, "O 2p": 10, "N 2p": 7, "C 2p": 3, "H 1s": 1, "the rest": 1}, "shares_within_0.3_eV_of_the_conduction_band_bottom_percent": {"C 2p": 59, "N 2p": 35, "I 5p": 2, "the rest": 4}, "shares_of_the_highest_filled_state_percent": {"I 5p": 79, "O 2p": 10, "N 2p": 8, "C 2p": 2, "the rest": 1}, "shares_of_the_lowest_empty_state_percent": {"C 2p": 58, "N 2p": 35, "I 5p": 2, "O 2p": 1, "the rest": 5}}, "structure": {"cell": {"a": 30.259, "b": 6.052, "c": 8.117, "beta": 94.93}, "sites": [["C", "4e", 0, 0.1304, 0.25], ["C", "8f", 0.0284, 0.4557, 0.3488], ["C", "8f", 0.1371, 0.3772, 0.1761], ["C", "8f", 0.1812, 0.464, 0.2512], ["C", "8f", 0.189, 0.127, 0.0981], ["C", "8f", 0.2157, 0.3069, 0.1898], ["H", "4e", 0, 0.9503, 0.25], ["H", "8f", 0.0523, 0.4574, 0.9329], ["H", "8f", 0.1805, 0.4562, 0.3855], ["H", "8f", 0.1848, 0.3633, 0.7154], ["H", "8f", 0.237, 0.2338, 0.2902], ["H", "8f", 0.2371, 0.3853, 0.1048], ["O", "8f", 0.1008, 0.4607, 0.183], ["O", "8f", 0.2032, 0.0375, 0.5342], ["N", "4e", 0, 0.5729, 0.25], ["N", "8f", 0.0294, 0.2353, 0.3528], ["N", "8f", 0.1446, 0.1814, 0.0953], ["I", "8f", 0.0924, 0.0148, 0.4884]], "relaxed_in": "r²SCAN+rVV10", "starting_structure": "a measured one from the Crystallography Open Database"}, "ground_state": {"method": "r²SCAN+rVV10", "program": "our DFT code", "energy_above_hull_meV_per_atom": 270, "magnetic_order": "none"}, "run_times": {"this_property": ["Our DFT code, r²SCAN+rVV10 single point with density of states (66 atoms, 75 k-points, 700-point k-mesh for the density of states): 6.2 min on 16 vCPUs (Intel Xeon)."]}}